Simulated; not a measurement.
{"formula": "Na2Ti3O7", "space_group": "P2_1/m", "property": "the band gap in LAK, TASK, mTASK or HLE17, semilocal stand-ins for a hybrid", "method": {"name": "a meta-GGA made for gaps, starting from the crystal as relaxed in r²SCAN", "program": "VASP 6.6.1", "settings": {"functional": "mTASK"}, "run_in": "mTASK", "in_general": "Each meta-GGA is self-consistent on the ground state's structure and magnetic order, without spin–orbit coupling. In our tests against measured gaps, mean errors for s–p semiconductors and wide-gap insulators were: TASK +0.1 and −0.5 eV, mTASK +0.4 and +0.5, LAK −0.2 and −2.4, HLE17 −0.3 and −1.7, and r²SCAN −0.6 and −2.5. All were low for oxides with empty d shells, and TASK averaged −0.7 in oxides and fluorides. VASP gives the levels, and our own scripts find the band edges. Any check in GPAW calls Libxc through a wrapper of our own for LAK and HLE17, and makes some of its PAW files afresh."}, "structure": {"cell": {"a": 8.551, "b": 3.784, "c": 9.137, "beta": 101.72}, "sites": [["Na", "2e", -0.0015, 0.25, 0.1585], ["Na", "2e", 0.1811, 0.25, 0.5854], ["Ti", "2e", 0.5313, 0.25, 0.2802], ["Ti", "2e", 0.6473, 0.25, 0.985], ["Ti", "2e", 0.7496, 0.25, 0.6763], ["O", "2e", 0.3034, 0.25, 0.3171], ["O", "2e", 0.415, 0.25, 0.0436], ["O", "2e", 0.5153, 0.25, 0.7535], ["O", "2e", 0.6497, 0.25, 0.4626], ["O", "2e", 0.7189, 0.25, 0.1876], ["O", "2e", 0.8255, 0.25, 0.9087], ["O", "2e", 0.9445, 0.25, 0.6532]], "relaxed_in": "r²SCAN", "starting_structure": "a measured one from the Crystallography Open Database"}, "values": {"band_gap_in_mTASK_in_eV": 4.26, "excess_of_the_least_direct_gap_over_the_band_gap_in_mTASK_in_eV": 0}, "notes_on_the_results": {"notes": ["Band gap in mTASK, by VASP, on the structure that r²SCAN gave: 4.26 eV, direct, at Γ.", "Band gap in r²SCAN itself, by our DFT code in the ground state: 3.57 eV, indirect, from Γ to the zone-boundary point k = (0, 0, 0.5). Here k is in the reciprocal axes of the conventional cell."]}, "run_times": {"this_calculation": ["VASP, mTASK ground state and band-edge search (24 atoms, 36 k-points): 15 min on 16 vCPUs (AMD EPYC)."]}}